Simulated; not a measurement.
{"formula": "GeSb", "space_group": "C2/m", "property": "spin–orbit splittings at the band edges", "method": {"name": "r²SCAN with spin–orbit coupling", "program": "dft", "known_error": "In our tests on 11 semiconductors with no atom heavier than tellurium, r²SCAN's split-off energies were typically 5% under the measured ones (in Carrier and Wei, arXiv:cond-mat/0403409), while its gaps are usually too narrow, and its spin splittings have had only one test against measurement (Sakano et al., arXiv:1205.3005)."}, "notes": ["The bands, and so the gap, were made self-consistent with spin–orbit coupling, with no atom moved.", "The crystal has an inversion, which with time reversal keeps every level twofold, so no band's spins are split.", "Coordinates of k are in the reciprocal axes of the conventional cell."], "caution": "The crystal's structure or ground state is in some doubt; see the notes after the results.", "values": {"r²SCAN_gap_without_the_coupling_eV": 0.23, "r²SCAN_gap_with_the_coupling_eV": 0.23, "valence_top_at": "near k = (0.9, 0.06, 0.29)", "conduction_bottom_at": "near k = (0, 0.46, 0.5)", "valence_spin_splitting_meV": 0, "valence_spin_splitting_coefficient_α_eV_Å": 0, "conduction_spin_splitting_meV": 0, "conduction_spin_splitting_coefficient_α_eV_Å": 0}, "structure": {"cell": {"a": 16.386, "b": 4.131, "c": 10.156, "beta": 100.24}, "sites": [["Ge", "4i", 0.0643, 0, 0.0836], ["Ge", "4i", 0.2602, 0, 0.7117], ["Ge", "4i", 0.3724, 0, 0.5821], ["Sb", "4i", 0.0288, 0, 0.332], ["Sb", "4i", 0.3408, 0, 0.9622], ["Sb", "4i", 0.3441, 0, 0.316]], "relaxed_in": "r²SCAN+rVV10", "starting_structure": "a calculated one from the Alexandria database"}, "ground_state": {"method": "r²SCAN+rVV10", "program": "dft", "energy_above_hull_meV_per_atom": 53, "magnetic_order": "none"}, "notes_on_the_results": {"notes": ["Without the coupling, neither edge is a threefold level that lies clear of the other bands, so no split-off energy is given.", "The remaining notes are on the crystal's structure and ground state.", "Learned potentials relaxed some other structures of this formula and put them higher, and DFT didn't calculate them, so one may still be lower.", "In r²SCAN+rVV10, a gap as narrow as this crystal's is often half the real one, or less."]}, "run_times": {"this_property": ["r²SCAN single point, 2 runs (12 atoms): 9 s (36 k-points) and 19 s (120 k-points) on 4 vCPUs (AMD EPYC).", "r²SCAN single point with band energies, 4 runs (12 atoms, 81 k-points): from 9 s (bands at 30 k-points) to 19 s (bands at 132 k-points) on 16 vCPUs (AMD EPYC), summing to 55 s.", "r²SCAN+SOC single point with band energies (12 atoms, 60 k-points, with a search for the band edges over many further k-points): 21 s on 16 vCPUs (AMD EPYC).", "Together these used 22 vCPU-minutes."]}}